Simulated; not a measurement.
{"formula": "La4SiAs2Se", "space_group": "P2/m", "property": "band gap", "method": {"name": "HSE06, without phonons or spin–orbit coupling", "program": "dft", "known_error": "In our tests HSE06 closed several narrow gaps, of up to 0.3 eV, and an optical one of 0.75 eV. A zero can also be false where the real crystal has a lower symmetry."}, "notes": ["The calculation keeps the crystal's symmetry, so it could miss a gap that needs orbitals or charges to order, or atoms to pair."], "values": {"band_gap_eV": 0.0}, "structure": {"cell": {"a": 7.561, "b": 4.352, "c": 7.564, "beta": 109.29}, "sites": [["La", "2m", 0.2546, 0, 0.7575], ["La", "2n", 0.2514, 0.5, 0.2478], ["Si", "1a", 0, 0, 0], ["As", "1e", 0.5, 0.5, 0], ["As", "1g", 0.5, 0, 0.5], ["Se", "1f", 0, 0.5, 0.5]], "relaxed_in": "r²SCAN+rVV10", "starting_structure": "a calculated one from the Alexandria database"}, "ground_state": {"method": "r²SCAN+rVV10", "program": "dft", "energy_above_hull_meV_per_atom": 42, "band_gap_eV": 0.0, "magnetic_order": "none"}, "run_times": {"this_property": ["HSE06 single point with band energies (8 atoms, 54 k-points, bands at 8 k-points): 27 s on 16 vCPUs (AMD EPYC)."]}}